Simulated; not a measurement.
{"formula": "Ca6PtTe2", "space_group": "P-62m", "property": "Bader charges", "method": {"name": "r²SCAN+rVV10, with Bader's analysis of the density", "program": "our DFT code", "known_error": "In our tests on over 100 crystals, our DFT code's and VASP's mean charges of an element differed by 0.01 e in the median, and by about 0.3 e at most, in perchlorates, where our DFT code's match a calculation with all the electrons."}, "notes": ["Sites are numbered by element in the order of the structure's list, and are given only where an element's atoms differ by 0.05 e or more.", "A Bader charge is not an oxidation state: in a salt it's usually smaller, and in an alloy it also counts how the atoms share the space.", "Our own script averages the atoms' charges, and gives any maximum of the density on a bond between two like atoms of a non-metal or metalloid to those atoms.", "Electrons between the atoms, as in an electride, count as an atom's unless the density has a maximum there.", "The values leave out spin–orbit coupling."], "caution": "The crystal's structure or ground state is in some doubt; see the notes after the results.", "values": {"mean_charges_e": {"Ca": 1.24, "Pt": -3.78, "Te": -1.84}, "charges_of_unlike_sites_e": {"Ca1": 1.28, "Ca2": 1.21}, "mean_basin_volumes_Å3": {"Ca": 17.1, "Pt": 60.6, "Te": 51.8}}, "structure": {"cell": {"a": 8.343, "c": 4.422}, "sites": [["Ca", "3f", 0.3873, 0, 0], ["Ca", "3g", 0.7605, 0, 0.5], ["Pt", "1a", 0, 0, 0], ["Te", "2d", "1/3", "2/3", 0.5]], "relaxed_in": "r²SCAN+rVV10", "starting_structure": "a calculated one from the Alexandria database"}, "ground_state": {"method": "r²SCAN+rVV10", "program": "our DFT code", "energy_above_hull_meV_per_atom": 104, "magnetic_order": "antiferromagnetic"}, "notes_on_the_results": {"notes": ["The remaining notes are on the crystal's structure and ground state.", "Only some starts reach its moments, and DFT often gives such a metal moments that the real one lacks, so this one's may not be real.", "In its magnetic order, a distortion shifts atoms by up to 0.03 Å, which is averaged out in the structure that is given."]}, "run_times": {"this_property": ["Our DFT code, r²SCAN+rVV10 single point with Bader charges (18 atoms, 198 k-points, spin-polarised): 2.8 min on 16 vCPUs (AMD EPYC)."]}}